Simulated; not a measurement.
{"formula": "Sr5Mg2In", "space_group": "Pbam", "property": "plasma frequency and Fermi velocity", "method": {"name": "r²SCAN", "program": "The DFT code and BoltzTraP2 26.3.1", "known_error": "In our tests on 28 metals, its plasma frequencies missed the measured ones by 13% in the median and were mostly too high, most of all in the magnets Fe and FeSn, at 1.7 and 2.6 times the measured."}, "notes": ["BoltzTraP2 interpolated the bands from 1035 irreducible k-points. The sums over the Fermi surface are at 300 K, without spin–orbit coupling. The plasma frequency is Drude's, unscreened. All electrons are taken to have one mean free path λ, which isn't calculated. Correlations that make electrons heavier are left out."], "values": {"plasma_frequency_eV": 2.2, "rms_fermi_velocity_1e5_m_per_s": 3.16, "resistivity_times_mean_free_path_1e-16_ohm_m2": 34.2, "lowest_plasma_frequency_eV": 2.01, "highest_plasma_frequency_eV": 2.49, "resistivity_times_mean_free_path_along_best_axis_1e-16_ohm_m2": 27.8, "resistivity_times_mean_free_path_along_worst_axis_1e-16_ohm_m2": 40.1}, "structure": {"cell": {"a": 7.58, "b": 14.605, "c": 5.853}, "sites": [["Sr", "2a", 0, 0, 0], ["Sr", "4g", 0.1279, 0.2788, 0], ["Sr", "4h", 0.1625, 0.6018, 0.5], ["Mg", "4h", 0.1398, 0.8638, 0.5], ["In", "2c", 0, 0.5, 0]], "relaxed_in": "r²SCAN", "starting_structure": "a calculated one from the Alexandria database"}, "ground_state": {"method": "r²SCAN", "program": "dft", "energy_above_hull_meV_per_atom": 67, "magnetic_order": "none"}, "notes_on_the_results": {"notes": ["The plasma frequency is 2.49 eV along c, 2.08 along a and 2.01 along b, with a root mean square of 2.20. On their own k-mesh, these sums have 0.75 states per eV and atom at the Fermi level.", "The resistivity times λ is 27.8 × 10⁻¹⁶ Ω m² along c, 37.3 along a and 40.1 along b, with a harmonic mean of 34.2."]}, "run_times": {"this_property": ["r²SCAN single point with band energies, 9 runs (16 atoms, 80 k-points): from 13 s (bands at 32 k-points) to 1.8 min (bands at 1,035 k-points) on 16 vCPUs (AMD EPYC), summing to 6.2 min.", "BoltzTraP2, band interpolation and Boltzmann transport, 5 runs (16 atoms): from 2 s (12 bands, 165 irreducible k-points) to 11 s (12 bands, 1,035 irreducible k-points) on 4 vCPUs (AMD EPYC), summing to 22 s.", "Together these used 1.7 vCPU-hours."]}}